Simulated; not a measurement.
{"formula": "FeRuO4", "space_group": "P2_1/c", "property": "magnetic ground state among collinear orders", "method": {"name": "r²SCAN+U (U = 2.5 eV on Fe)", "program": "dft", "known_error": "On oxides and halides with a U in our tests, it told rightly whether a magnet has a net moment or is an antiferromagnet in 158 of 184, missed measured ordered moments by 0.3 μB on average, and gave an order to 10 of 11 that really have none. Its competing phases and elements may have used one too. Put on one zero, their energies agreed within 0.13 meV per atom in nine of ten, but about one magnetic run in fifty ended in another state."}, "notes": ["The moments are spins alone, and a site's is that within a sphere whose radius is about 0.4 of its atom's shortest bond. That holds only a third to three quarters of a 4d or 5d ion's spin.", "A label such as O1 counts that element's sites, in the structure's order."], "caution": "Some of these results are doubtful; see the notes after them.", "values": {"magnetic_order": "antiferromagnetic", "kind_of_order_is_decided_in_this_method": true, "net_moment_μB_per_formula_unit": 0.0, "site_moments_μB": {"Fe": [3.92, -3.92], "Ru": [1.35, -1.35], "O1": [0.17, -0.17], "O2": [0.12, -0.12]}, "list_of_orders": [{"order": "the ground state's order (spins opposed in none of the Fe–Ru pairs at 3.02 Å, all of the Fe–Fe pairs at 3.60 Å, all of the Ru–Ru pairs at 3.60 Å, all of the Fe–Ru pairs at 3.61 Å and none of the Fe–Fe pairs at 4.63 Å)", "energy_meV_per_magnetic_atom": -211}, {"order": "spins opposed in half of the Fe–Ru pairs at 3.02 Å, half of the Fe–Fe pairs at 3.60 Å, half of the Ru–Ru pairs at 3.60 Å, all of the Fe–Ru pairs at 3.61 Å and none of the Fe–Fe pairs at 4.63 Å", "energy_meV_per_magnetic_atom": -198}, {"order": "spins opposed in half of the Fe–Ru pairs at 3.02 Å, all of the Fe–Fe pairs at 3.60 Å, all of the Ru–Ru pairs at 3.60 Å, half of the Fe–Ru pairs at 3.61 Å and none of the Fe–Fe pairs at 4.63 Å", "energy_meV_per_magnetic_atom": -194}, {"order": "spins opposed in all of the Fe–Ru pairs at 3.02 Å, half of the Fe–Fe pairs at 3.60 Å, half of the Ru–Ru pairs at 3.60 Å, half of the Fe–Ru pairs at 3.61 Å and none of the Fe–Fe pairs at 4.63 Å", "energy_meV_per_magnetic_atom": -177}, {"order": "Fe opposed to Ru (spins opposed in all of the Fe–Ru pairs at 3.02 Å, none of the Fe–Fe pairs at 3.60 Å, none of the Ru–Ru pairs at 3.60 Å, all of the Fe–Ru pairs at 3.61 Å and none of the Fe–Fe pairs at 4.63 Å)", "energy_meV_per_magnetic_atom": -161}, {"order": "parallel spins", "energy_meV_per_magnetic_atom": 0}]}, "structure": {"cell": {"a": 5.486, "b": 4.571, "c": 5.484, "beta": 113.27}, "sites": [["Fe", "2a", 0, 0, 0], ["Ru", "2d", 0.5, 0, 0.5], ["O", "4e", 0.1616, 0.1924, 0.3592], ["O", "4e", 0.3539, 0.7064, 0.6623]], "relaxed_in": "r²SCAN+U (U = 2.5 eV on Fe)", "starting_structure": "a calculated one from the Alexandria database"}, "ground_state": {"method": "r²SCAN+U", "program": "dft", "energy_above_hull_meV_per_atom": 0}, "notes_on_the_results": {"notes": ["By their coarse meshes of k-points, the list's energies can be several meV off.", "Spins are parallel out to 3.02 Å, and opposed in all of the Fe–Fe pairs at 3.57 Å and in all of the Fe–Ru pairs at 3.57 Å. The spins form alternating (010) layers, 2.3 Å apart.", "This is the lowest state found from 22 collinear starts. The list's distances and energies, per Fe or Ru atom, are from rougher runs with fewer k-points, on the structure relaxed from parallel spins. With the two compared states relaxed and with the full k-points, this state lies 227 meV per Fe or Ru atom below parallel spins. Started afresh on this state's own structure, with no atom moved, parallel spins lie 244 meV per Fe or Ru atom above it. The list leaves out further states, from −179 up. In the list, the states at −161 and 0 are metals.", "The electrons with a U may settle in several states, and this is the lowest that a search found in this cell.", "The crystal has moments on Ru, which has no U, and in our tests on such compounds the gap in r²SCAN+U was typically a third of HSE06's.", "The ground state leaves out spin–orbit coupling, which is strong on Ru, and can change or remove the moments, and with them the order and any gap."]}}